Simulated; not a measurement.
{"formula": "K2CeHo2S6", "space_group": "C2/m", "property": "effective masses", "method": {"name": "r²SCAN+rVV10 without spin–orbit coupling or phonons, as the bare bands' conductivity masses, averaged over each edge's carriers at 300 K", "program": "Our DFT code and BoltzTraP2 26.3.1"}, "notes": ["A carrier's mass is the harmonic mean over directions.", "The distance to the next band is the least at one k-point, among the states within 0.1 eV of the edge.", "A density-of-states mass gives the effective density of states at 300 K, and can lie under the conductivity mass where a band isn't parabolic.", "Real 4f levels, which are left out, can lie within the gap, and then take the place of a band edge.", "Values are capped at 50 mₑ. A heavier mass is only rough, and the interpolation's noise can make it far too light.", "Coordinates of k are in the reciprocal axes of the conventional cell.", "The remaining notes are on the crystal's structure and ground state.", "Ho is calculated as trivalent, with its 4f electrons held in the core, so their moment and levels are left out. Its PAW file is pslibrary's, regenerated with an added f projector that was set by agreement with VASP.", "r²SCAN leaves the 4f electron of trivalent Ce at the Fermi level, which can make an insulator a metal. A partly filled 4f shell has several states in r²SCAN, and a calculation can end in one that is up to 0.1 eV per atom above the lowest.", "The gap in r²SCAN+rVV10 is typically 20 to 30% too narrow, by our tests."], "caution": "Some of these results are doubtful; see the notes after them.", "values": {"electron_mass_mₑ": "over 50", "electron_masses_by_direction_mₑ": {"at 2° from a": "over 50", "along b": "over 50", "at 2° from the normal to the ab plane": "over 50"}, "electron_density_of_states_mass_mₑ": 36, "effective_density_of_conduction_states_at_300_K_per_cm3": 5.4e+21, "conduction_bottom_at": "zone-boundary point k = (0.5, 0.5, −0.5)", "distance_to_the_next_conduction_band_eV": 0.15, "hole_mass_mₑ": 1.9, "hole_masses_by_direction_mₑ": {"along a": 1.2, "along b": 1.7, "normal to the ab plane": 6.2}, "hole_density_of_states_mass_mₑ": 4.8, "effective_density_of_valence_states_at_300_K_per_cm3": 2.6e+20, "valence_top_at": "Γ", "distance_to_the_next_valence_band_eV": 0.0}, "structure": {"cell": {"a": 6.909, "b": 11.981, "c": 7.722, "beta": 107.43}, "sites": [["K", "4g", 0, 0.1677, 0], ["Ce", "2c", 0, 0, 0.5], ["Ho", "4h", 0, 0.3338, 0.5], ["S", "4i", 0.2654, 0, 0.3014], ["S", "8j", 0.2321, 0.1676, 0.6984]], "relaxed_in": "r²SCAN+rVV10", "starting_structure": "a calculated one from the Alexandria database"}, "ground_state": {"method": "r²SCAN+rVV10", "program": "our DFT code", "energy_above_hull_meV_per_atom": 40, "magnetic_order_without_the_4f_moments_of_Ho": "none"}, "notes_on_the_results": {"notes": ["The conduction band comes within 0.02 eV of its bottom at Γ too.", "Electrons, whose edge lies at the zone-boundary point k = (0.5, 0.5, −0.5): 1400 mₑ at 2° from a, 1500 along b and 7800 at 2° from the normal to the ab plane, with a harmonic mean of 2000. Their band comes within 0.02 eV of that edge at Γ, where the gap counts as direct. Their density-of-states mass, with all bands and valleys, is 35.9 mₑ. At the edge's own wavevector, the next band lies 0.16 eV higher. Among the states within 0.1 eV of the edge, that vertical distance falls to about 0.15 eV.", "HSE06 puts a band edge in another valley, so the masses may differ from these.", "The gap of these bands, 1.47 eV, is well under HSE06's, 2.54, so their edges may be other states than the real ones, or have other shapes.", "The conduction band may be cerium's 4f, which r²SCAN misplaces.", "The remaining notes are on the crystal's structure and ground state.", "Its Ce comes out tetravalent, with no moment, which is doubtful in a compound without N, O, F or Cl: in our tests Ce was trivalent in all 30 such compounds that had a gap and a measured structure, though most of their formulas ask for that. So the real crystal, if it exists, may have moments on Ce, and then a narrower gap or none, whatever the method's usual error."], "on_the_method": {"known_error": "We have no test on bands as narrow as its electrons', whose masses depend strongly on the functional, and whose real carriers often hop as small polarons."}}, "run_times": {"this_property": ["Our DFT code, r²SCAN+rVV10 single point with band energies, 6 runs (11 atoms, 40 k-points): from 7 s (bands at 55 k-points) to 41 s (bands at 320 k-points) on 16 vCPUs (Intel Xeon), summing to 2.1 min.", "BoltzTraP2, band interpolation and Boltzmann transport (11 atoms, 13 bands, 695 irreducible k-points): 34 s on 4 vCPUs (Intel Xeon).", "Together these used 36 vCPU-minutes."]}}